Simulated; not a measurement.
{"formula": "SbAs3Se6", "space_group": "P2_1/m", "property": "point defect", "of": {"defect": "Se vacancy", "site": ["Se", "2e", 0.984, 0.25, 0.6312]}, "method": {"name": "r²SCAN+rVV10 supercell at one k-point, searched from several starting structures in PBEsol, corrected for its size, and set against HSE06's band edges", "program": "VASP 6.6.1, with our DFT code for the band edges and the permittivity, and pydefect 0.10.1 for the correction", "known_error": "Seven anion vacancies' levels were 0.6 eV from measured ones on average; formation energies were 0.5 eV off for Schottky and Frenkel pairs, nearly all in halides, and a like calculation of neutral oxygen vacancies was 0.8 eV off."}, "notes": ["The remaining notes are on the crystal's structure and ground state.", "Without spin–orbit coupling, a narrow gap in r²SCAN+rVV10 of a compound of Sb, Te, Hg or Tl can be too wide as well as too narrow."], "caution": "Some of these results are doubtful; see the notes after them.", "values": {"host_band_gap_eV": 0.94, "stable_charges": [2, 0], "further_charges_may_be_stable": true, "transition_levels": [{"charges": "+2/0", "above_valence_band_eV": 0.53, "below_conduction_band_eV": 0.41}], "formation_energy_with_fermi_level_at_valence_band_top_eV": {"+2": 0.21, "+1": 0.95, "0": 1.28}, "formation_energy_with_fermi_level_in_mid_gap_eV": 1.15, "growth_for_these_energies": {"favours_the_defect": "most", "chemical_potentials_from_elements_at_0_K_eV": {"Se": -0.23}, "in_equilibrium_with": ["the phases into which the crystal would decompose, in its place", "elemental As", "solid Sb₂Se₃ from the Materials Project"]}, "opposite_growth": {"chemical_potentials_from_elements_at_0_K_eV": {"Se": -0.01}, "in_equilibrium_with": ["the phases into which the crystal would decompose, in its place", "solid As₂Se₃ from the Materials Project", "solid SbSe₂ (structure by analogy)"], "adds_to_formation_energy_eV": 0.22}, "capture_of_a_carrier": {"charge_before": 1, "captures": "electron", "zero_phonon_line_eV": 0.62, "relaxation_energy_eV": 0.46, "mean_phonon_energy_meV": 12, "huang_rhys_factor": 38.5, "classical_barrier_to_nonradiative_capture_eV": 0.01, "emission_peak_if_radiative_eV": null, "emission_width_at_300_K_eV": null}}, "structure": {"cell": {"a": 11.642, "b": 3.809, "c": 12.126, "beta": 107.32}, "sites": [["Sb", "2e", 0.1679, 0.25, 0.4781], ["As", "2e", 0.3645, 0.25, 0.947], ["As", "2e", 0.5882, 0.25, 0.6299], ["As", "2e", 0.9143, 0.25, 0.1488], ["Se", "2e", 0.14, 0.25, 0.9928], ["Se", "2e", 0.2532, 0.25, 0.2959], ["Se", "2e", 0.5602, 0.25, 0.8944], ["Se", "2e", 0.6041, 0.25, 0.437], ["Se", "2e", 0.7385, 0.25, 0.2149], ["Se", "2e", 0.984, 0.25, 0.6312]], "relaxed_in": "r²SCAN+rVV10", "starting_structure": "a calculated one from the Alexandria database"}, "ground_state": {"method": "r²SCAN+rVV10", "program": "our DFT code", "energy_above_hull_meV_per_atom": 27, "magnetic_order": "none"}, "notes_on_the_results": {"notes": ["Charges from +2 to 0 were calculated, in a supercell of 60 atoms whose images lie 11.4 Å apart. There, at one mean-value k-point, away from Γ, VASP relaxed nine defect structures with PBEsol, and then, with r²SCAN+rVV10, the best at each charge that the defect held. A relaxation stops, often at its first step in the second functional, once it is predicted to gain under 4 meV more in the first or 8 meV in the second, and that gain is counted. One that runs out of steps may have up to 50 meV left. The size correction (after Kumagai and Oba) uses a static permittivity of 16 to 118 by axis. Of three sites it is on the one that is lowest at a charge of +2, by 0.02 and 0.02 eV in PBEsol. Its other charges were started only there, and on another site its levels may differ. Of the six sites that Se has, only three were calculated.", "Aligned by the mean electrostatic potential, HSE06's valence-band top lies 0.15 eV below r²SCAN+rVV10's, and its conduction-band bottom 0.18 eV above r²SCAN+rVV10's, whose gap is 0.62 eV with the supercell's settings. These values leave out spin–orbit coupling, which narrows the ground state's gap by 0.02 eV. Unless it is said below, a deep level stays put while those edges move, so its depth changes by that edge's shift.", "The level (+2/0) takes more than one electron at once (negative U), and there the charge +1 lies 0.21 eV higher.", "At a charge of +2, its 3 nearest Sb (at first 2.67 to 3.22 Å away) move by up to 0.4 Å outwards, and its 2 nearest As (at first 3.20 Å away) move by under 0.05 Å on average. At a charge of 0, its 3 nearest Sb (at first 2.67 to 3.22 Å away) move by up to 0.1 Å outwards and 0.1 Å inwards, and its 2 nearest As (at first 3.20 Å away) move about 0.05 Å inwards.", "These energies put the crystal 27 meV per atom above its competing phases of other formulas, which is within the functional's error, so it is taken as level with them, which narrows the chemical potentials' range or fixes them.", "At a charge of +1 the defect can capture an electron from the conduction-band bottom, which frees 0.62 eV. The atoms then move, by 6.3 amu^½ Å in mass-weighted distance, and give 0.46 eV to phonons, so the emission peaks at 0.16 eV. Of that relaxation, 0.06 eV is the correction for the cell's size, mostly for the ions' polarisation beyond it. The motion and its forces are only those within the cell. By the forces that set off that motion, the phonons' mean energy is 12 meV, and so the Huang–Rhys factor is 38. That makes the band 0.18 eV wide at half its height in the cold, and 0.37 eV at 300 K. The two states' parabolas cross 0.01 eV up, which is the classical barrier to capture without light. Any error in HSE06's gap passes into these energies. This capture is at the level (+1/0), 0.33 eV above the valence-band top and 0.62 eV below the conduction-band bottom. That isn't among the levels above, since the state at a charge of +1 misses being stable by 0.21 eV where it comes nearest. In that state, with one unpaired electron and 70% of the atoms' spin on two Sb and three Se, its 3 nearest Sb (at first 2.67 to 3.22 Å away) move about 0.1 Å outwards, and its 2 nearest As (at first 3.20 Å away) move about 0.05 Å inwards. Stiff modes rule the phonons' mean energy, so the Huang–Rhys factor is a lower bound. By these energies so much of what the capture frees goes to phonons that it would hardly give light, so its peak and width are only for information. In our tests in GaN, this method's emission peaks were 0.15 to 0.9 eV too low.", "No run was made at a negative charge, since the search stops where PBEsol shows no level of the defect's own for more electrons, so such a state isn't ruled out. Not every starting structure settled in the search for a distortion that traps an electron at a charge of +2, so a lower state at a charge of +1 may have been missed.", "A separate search, for the crystal's doping limits, found this defect lower, with a formation energy at the valence-band top of 1.96 eV at a charge of −1 and 2.53 eV at −2, though perhaps on another site. So a stable charge or a level may be missing or wrong here."]}, "run_times": {"this_property": ["Our DFT code, r²SCAN single point (20 atoms, 18 k-points): 13 s on 4 vCPUs (AMD EPYC).", "Our DFT code, r²SCAN single point (20 atoms, 72 k-points): 13 s on 16 vCPUs (AMD EPYC).", "Our DFT code, r²SCAN single point with band energies, 3 runs (20 atoms, 48 k-points): from 11 s (bands at 24 k-points) to 31 s (bands at 92 k-points) on 16 vCPUs (AMD EPYC), summing to 55 s.", "Our DFT code, r²SCAN single point with band energies (20 atoms, 42 k-points, bands at 4 k-points): 30 s on 4 vCPUs (AMD EPYC).", "Our DFT code, HSE06 single point with band energies (20 atoms, 36 k-points, bands at 5 k-points): 81 min on 32 vCPUs (AMD EPYC).", "Our DFT code, r²SCAN DFPT Γ-point phonons, permittivity and Born charges with their ground state (20 atoms, 72 k-points, further k-points of its own for the field's response): 9.3 min on 16 vCPUs (AMD EPYC).", "Our DFT code, r²SCAN DFPT Γ-point phonons with their ground state (20 atoms, 320 k-points): 11 min on 16 vCPUs (AMD EPYC).", "pydefect, finite-size charge corrections, 9 runs: 2 to 4 s each on 4 vCPUs, summing to 26 s.", "Its runs, timed or not, include those on the perfect crystal, and any on an element, but not those behind its hull of competing phases."]}}